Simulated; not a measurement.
{"formula": "HfNbFe2", "space_group": "Fm-3m", "property": "Bader charges", "method": {"name": "r²SCAN, with Bader's analysis of the density", "program": "our DFT code", "known_error": "In our tests on over 100 crystals, our DFT code's and VASP's mean charges of an element differed by 0.01 e in the median, and by about 0.3 e at most, in perchlorates, where our DFT code's match a calculation with all the electrons."}, "notes": ["A Bader charge is not an oxidation state: in a salt it's usually smaller, and in an alloy it also counts how the atoms share the space.", "Our own script averages the atoms' charges, and gives any maximum of the density on a bond between two like atoms of a non-metal or metalloid to those atoms.", "Electrons between the atoms, as in an electride, count as an atom's unless the density has a maximum there.", "The values leave out spin–orbit coupling.", "The remaining notes are on the crystal's structure and ground state.", "r²SCAN puts the magnetic metals Cr, Fe and Co too low in energy beside many of their compounds, so one that has been made can seem unstable, most of all where that element is among its competing phases.", "r²SCAN can give a metal moments that are too large, or that the real one lacks, and can choose the wrong order."], "caution": "The crystal's structure or ground state is in some doubt; see the notes after the results.", "structure": {"cell": {"a": 6.218}, "sites": [["Hf", "4a", 0, 0, 0], ["Nb", "4b", 0.5, 0.5, 0.5], ["Fe", "8c", 0.25, 0.25, 0.25]], "relaxed_in": "r²SCAN", "starting_structure": "a calculated one from the Alexandria database"}, "values": {"mean_charges_e": {"Hf": 1.3, "Nb": 0.66, "Fe": -0.98}, "mean_basin_volumes_Å3": {"Hf": 13.5, "Nb": 15.4, "Fe": 15.6}}, "ground_state": {"method": "r²SCAN", "program": "our DFT code", "energy_above_hull_meV_per_atom": 161, "magnetic_order": "antiferromagnetic"}, "notes_on_the_results": {"notes": ["The remaining notes are on the crystal's structure and ground state.", "In its magnetic order, a distortion strains the crystal by up to 1.5%, which is averaged out in the structure that is given."]}, "run_times": {"this_property": ["Our DFT code, r²SCAN single point with Bader charges (8 atoms, 2,048 k-points, spin-polarised): 1.9 min on 16 vCPUs (Intel Xeon)."]}}